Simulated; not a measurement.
{"formula": "CdO", "space_group": "R3m", "property": "Bader charges", "method": {"name": "r²SCAN, with Bader's analysis of the density", "program": "our DFT code", "known_error": "In our tests on over 100 crystals, our DFT code's and VASP's mean charges of an element differed by 0.01 e in the median, and by about 0.3 e at most, in perchlorates, where our DFT code's match a calculation with all the electrons."}, "notes": ["A Bader charge is not an oxidation state: in a salt it's usually smaller, and in an alloy it also counts how the atoms share the space.", "Our own script averages the atoms' charges, and gives any maximum of the density on a bond between two like atoms of a non-metal or metalloid to those atoms.", "The remaining notes are on the crystal's structure and ground state.", "The gap of an oxide of Zn, Cd, In or tetravalent Sn in r²SCAN is often half the real one."], "structure": {"cell": {"a": 3.618, "c": 25.872}, "sites": [["Cd", "3a", 0, 0, 0], ["Cd", "3a", 0, 0, 0.2219], ["Cd", "3a", 0, 0, 0.4441], ["O", "3a", 0, 0, 0.0852], ["O", "3a", 0, 0, 0.3075], ["O", "3a", 0, 0, 0.5293]], "relaxed_in": "r²SCAN", "starting_structure": "a calculated one from the Alexandria database"}, "values": {"mean_charges_e": {"Cd": 1.21, "O": -1.21}, "mean_basin_volumes_Å3": {"Cd": 17.7, "O": 14.9}}, "ground_state": {"method": "r²SCAN", "program": "our DFT code", "energy_above_hull_meV_per_atom": 84, "magnetic_order": "none"}, "notes_on_the_results": {"notes": ["The remaining notes are on the crystal's structure and ground state.", "The crystal lies 84 meV per atom above another structure of this formula, a measured one (COD 9006671) in space group Fm-3m."]}, "run_times": {"this_property": ["Our DFT code, r²SCAN single point with Bader charges (6 atoms, 432 k-points): 9 s on 4 vCPUs (AMD EPYC)."]}}